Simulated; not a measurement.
{"material": "amorphous SiO₂/largely crystalline HfO₂ with an oxide layer of 50% Ba and 50% In", "family": "dipole layers between amorphous silica and largely crystalline hafnia", "design": {"dopant": "In", "codopant": "Ba", "share": 50}, "added_cations_1e14_per_cm2": {"Ba": 3.63, "In": 3.63}, "method": "Learned potentials made this structure. NEP89 quenched the two films, and PET-MAD relaxed them, and then, with every mass set to 25 u, melted the middle of the stack at 5000 K, held it at 3200 K for 4.5 ps, cooled it to 1400 K in 9 ps and then to 100 K, and relaxed it. r²SCAN at 500 eV (PAW, Γ point, dipole correction) then relaxed it for up to 12 steps, towards 0.12 eV/Å. Atoms tagged 0 stayed where the potentials put them, and those tagged 2 moved as one body. The undoped stacks' and crystalline oxides' values were calculated beforehand in the DFT code, with the same PAW files. A threshold shift is the vacuum step of a blank, which is the same stack with a layer of HfO₂, less this stack's.", "check_against_measurements": "This method missed its check: for six elements, differences between mean shifts were 0.32 V off, where 0.25 was allowed and predicting no change gives 0.44. That supports a large change's direction, and not its size. The other quantities are unchecked. No measured shift was compared for Ba. No measured shift was compared for In.", "limits": "There is no silicon channel, gate metal or fixed charge, and the layer was put at the interface by hand. The potentials have no explicit long-range electrostatics. PET-MAD's energies favour large dipoles more than r²SCAN's do, so it probably exaggerates differences between layers. The slab's free faces can set its gap. The melt's height is fixed by an assumed volume for each oxide, which the added thickness mostly repeats.", "note": "This is one small glass. Its step scatters from glass to glass by 0.6 to 1.2 V, depending on the layer, so only the mean of many is a prediction. A state's shares are as the DFT code divides it among the atoms, and another division would give other shares.", "zero_of_the_shifts": "The blank only adds HfO₂ to HfO₂, which should shift nothing, yet its vacuum step lies 0.26 ± 0.05 V from that of the stack with no layer, for an unknown cause. So the zero of these shifts is unsure by about that much, and those from the blank were mostly more negative than the measured ones.", "threshold_shift_of_all_cells_V": {"mean": -0.942, "standard_error": 0.076, "cells": 127, "mean_from_the_stack_with_no_layer": -0.672}, "r2SCAN": {"vacuum_step_hafnia_less_silica_eV": -0.264, "slab_gap_eV": 2.988, "highest_filled_state_shares": {"O": 0.95, "Si": 0.0, "Hf": 0.04, "In": 0.0, "Ba": 0.01}, "lowest_empty_state_shares": {"O": 0.53, "Si": 0.46, "Hf": 0.0, "In": 0.01, "Ba": 0.0}, "threshold_shift_V": -0.907, "largest_force_left_eV_per_angstrom": 0.262, "dopants": {"Ba": {"effective_coordination_number": 5.75, "oxygen_bond_angstrom": 2.692, "share_of_its_oxygens_on_Si": 0.43, "share_of_its_oxygens_on_Hf": 0.48}, "In": {"effective_coordination_number": 4.47, "oxygen_bond_angstrom": 2.116, "share_of_its_oxygens_on_Si": 0.5, "share_of_its_oxygens_on_Hf": 0.36}}, "Si_O_Si_bridges": 42, "oxygens_on_one_Si": 11, "O_O_bonds": 0}, "structure_from_the_learned_potentials": {"cell_angstrom": [10.5, 10.5, 29.0], "elements": "O O O O O Si Si O O O O O O O Si O O Si O O O Si Si Si Si O O Si O O O Si O Si O O O O O O O Si O O O Si O Si O O Si Si O O Si O Si O O Si Si O O O Si O Si O O Si O Si Hf Hf Hf Hf Hf O O O O Hf O O Hf O Hf Hf Hf O O O O Hf O Hf O O O O O O O O O O O O O O O Hf Hf O Hf O Hf O O O Hf O Hf O O O O Hf O Hf O Hf Hf Hf O O O O O O O O O Hf In In O O O O O O Ba O Ba O Ba O Ba In O In", "tags": "111011110011111000011110100010110000011011011000010000010010110001100001212121212122212122111222111222212211211212212212111122111111212212212211111111111111111111", "positions_angstrom": [[2.147, 8.724, 13.346], [1.576, 5.569, 13.771], [2.422, 4.609, 9.899], [6.349, 4.383, 5.72], [6.827, 8.942, 9.285], [2.642, 9.349, 11.945], [0.173, 5.776, 13.067], [2.413, 8.206, 10.705], [3.03, 7.819, 6.073], [0.044, 4.913, 8.451], [10.346, 0.36, 9.753], [7.929, 3.287, 12.034], [8.174, 6.638, 11.134], [5.685, 7.46, 11.568], [1.383, 9.272, 14.74], [4.617, 9.996, 6.241], [5.6, 1.878, 5.727], [1.66, 4.864, 8.507], [2.139, 3.711, 7.475], [10.251, 4.384, 12.213], [6.083, 4.973, 11.262], [6.355, 3.419, 11.66], [2.411, 8.431, 9.156], [7.954, 4.515, 5.985], [6.607, 6.412, 10.765], [3.749, 8.804, 8.422], [10.024, 2.492, 7.406], [2.183, 3.877, 5.854], [6.07, 2.582, 10.28], [4.959, 3.397, 7.8], [8.82, 9.007, 12.242], [9.422, 3.234, 11.474], [3.728, 3.622, 5.424], [8.817, 10.15, 6.121], [9.662, 0.844, 5.389], [1.021, 2.878, 5.259], [1.15, 9.013, 8.419], [5.7, 3.287, 13.106], [6.403, 6.372, 9.155], [2.187, 6.271, 7.912], [0.118, 6.974, 11.926], [2.729, 3.099, 10.571], [5.723, 0.973, 8.199], [9.721, 8.318, 9.839], [1.618, 0.076, 11.641], [6.803, 7.678, 8.272], [1.872, 5.429, 5.446], [10.202, 9.527, 8.903], [5.679, 7.827, 7.103], [4.137, 9.855, 11.855], [5.149, 3.364, 6.172], [10.038, 2.383, 5.778], [9.385, 9.998, 7.622], [8.171, 4.303, 7.6], [5.798, 0.552, 6.617], [3.642, 2.139, 9.591], [9.48, 3.697, 8.348], [8.848, 3.365, 5.239], [1.271, 2.403, 10.368], [4.233, 8.568, 6.908], [9.33, 7.781, 11.346], [9.215, 3.248, 9.863], [7.244, 10.468, 6.238], [8.555, 5.945, 5.468], [9.135, 7.288, 6.188], [3.251, 3.219, 12.035], [5.129, 2.286, 8.986], [8.223, 7.359, 7.546], [0.26, 7.228, 6.365], [1.817, 6.752, 6.401], [8.934, 8.699, 5.386], [0.588, 1.086, 10.956], [0.866, 1.16, 23.325], [4.857, 4.683, 19.637], [3.461, 2.91, 22.24], [9.432, 8.197, 19.38], [8.709, 6.41, 22.217], [3.802, 2.869, 20.108], [2.344, 4.658, 21.945], [5.855, 6.353, 18.929], [7.59, 4.661, 21.932], [2.56, 2.781, 18.279], [4.832, 2.914, 23.714], [7.274, 9.904, 23.75], [6.126, 1.158, 23.336], [4.019, 1.052, 18.109], [3.462, 6.412, 22.238], [7.867, 2.993, 18.186], [8.707, 9.91, 22.216], [2.018, 2.907, 23.761], [7.331, 6.627, 15.839], [0.603, 9.481, 19.245], [3.456, 9.568, 20.166], [6.126, 4.66, 23.334], [10.076, 2.909, 23.692], [0.87, 4.657, 23.327], [1.797, 2.519, 16.434], [6.861, 1.15, 18.075], [9.422, 1.469, 17.694], [4.871, 1.166, 21.755], [4.872, 8.16, 21.753], [7.275, 6.41, 23.748], [2.017, 6.41, 23.754], [3.972, 4.408, 17.93], [7.59, 8.159, 21.929], [10.118, 1.163, 21.735], [6.328, 3.198, 19.582], [9.11, 2.887, 19.994], [10.119, 8.164, 21.737], [5.511, 0.026, 15.849], [4.433, 5.981, 15.572], [6.128, 8.157, 23.332], [5.869, 5.906, 16.857], [7.274, 2.911, 23.75], [0.87, 8.161, 23.325], [3.541, 6.57, 20.158], [3.459, 9.913, 22.237], [4.83, 9.913, 23.709], [9.503, 6.099, 14.151], [2.016, 9.91, 23.758], [4.027, 9.891, 16.981], [8.785, 6.409, 20.12], [5.375, 1.29, 19.619], [8.594, 8.532, 17.634], [10.077, 6.411, 23.691], [4.83, 6.411, 23.713], [0.567, 6.848, 19.069], [5.045, 8.233, 19.553], [8.162, 9.604, 15.244], [2.05, 8.16, 19.622], [9.194, 4.494, 17.866], [10.162, 4.889, 19.508], [8.708, 2.911, 22.217], [10.149, 0.973, 19.554], [2.343, 1.162, 21.942], [10.119, 4.658, 21.739], [1.435, 1.552, 19.294], [2.346, 8.164, 21.944], [4.869, 4.664, 21.754], [8.798, 9.967, 20.138], [10.074, 9.916, 23.691], [7.59, 1.159, 21.939], [2.639, 9.879, 15.594], [7.163, 9.963, 16.958], [9.042, 7.706, 15.495], [6.27, 9.435, 11.276], [6.755, 0.426, 12.537], [1.384, 4.293, 18.813], [3.268, 8.208, 18.044], [9.942, 1.711, 11.941], [5.684, 8.683, 17.565], [8.918, 1.961, 14.74], [3.972, 5.618, 13.019], [0.634, 8.076, 15.528], [7.812, 4.213, 14.573], [0.373, 0.012, 14.448], [1.998, 5.805, 16.431], [6.671, 4.058, 16.938], [4.429, 1.245, 13.702], [0.074, 1.613, 15.864], [6.011, 9.917, 19.871], [8.609, 0.257, 13.518]]}, "structure_after_r2SCAN": {"cell_angstrom": [10.5, 10.5, 29.0], "elements": "O O O O O Si Si O O O O O O O Si O O Si O O O Si Si Si Si O O Si O O O Si O Si O O O O O O O Si O O O Si O Si O O Si Si O O Si O Si O O Si Si O O O Si O Si O O Si O Si Hf Hf Hf Hf Hf O O O O Hf O O Hf O Hf Hf Hf O O O O Hf O Hf O O O O O O O O O O O O O O O Hf Hf O Hf O Hf O O O Hf O Hf O O O O Hf O Hf O Hf Hf Hf O O O O O O O O O Hf In In O O O O O O Ba O Ba O Ba O Ba In O In", "tags": "111011110011111000011110100010110000011011011000010000010010110001100001212121212122212122111222111222212211211212212212111122111111212212212211111111111111111111", "positions_angstrom": [[1.908, 8.539, 13.209], [1.562, 5.492, 13.562], [2.417, 4.582, 9.892], [6.349, 4.383, 5.72], [6.82, 8.913, 9.29], [2.554, 9.218, 11.91], [0.117, 5.66, 12.949], [2.371, 8.092, 10.647], [3.03, 7.819, 6.073], [0.044, 4.913, 8.451], [10.298, 0.331, 9.784], [7.912, 3.256, 12.026], [8.152, 6.461, 10.925], [5.686, 7.325, 11.525], [1.096, 9.021, 14.58], [4.617, 9.996, 6.241], [5.6, 1.878, 5.727], [1.66, 4.864, 8.507], [2.139, 3.711, 7.475], [10.281, 4.347, 11.989], [6.018, 4.849, 11.142], [6.335, 3.335, 11.642], [2.399, 8.361, 9.111], [7.954, 4.515, 5.985], [6.558, 6.284, 10.667], [3.749, 8.804, 8.422], [10.024, 2.492, 7.406], [2.183, 3.877, 5.854], [6.074, 2.483, 10.272], [4.959, 3.397, 7.8], [8.469, 8.848, 12.058], [9.383, 3.171, 11.418], [3.728, 3.622, 5.424], [8.817, 10.15, 6.121], [9.662, 0.844, 5.389], [1.021, 2.878, 5.259], [1.15, 9.013, 8.419], [5.652, 3.22, 13.071], [6.324, 6.339, 9.065], [2.187, 6.271, 7.912], [-0.054, 6.972, 11.962], [2.699, 3.057, 10.549], [5.723, 0.973, 8.199], [9.723, 8.277, 9.793], [1.632, 0.031, 11.595], [6.803, 7.678, 8.272], [1.872, 5.429, 5.446], [10.202, 9.527, 8.903], [5.679, 7.827, 7.103], [4.072, 9.652, 11.932], [5.149, 3.364, 6.172], [10.038, 2.383, 5.778], [9.385, 9.998, 7.622], [8.171, 4.303, 7.6], [5.798, 0.552, 6.617], [3.632, 2.134, 9.561], [9.48, 3.697, 8.348], [8.848, 3.365, 5.239], [1.259, 2.346, 10.306], [4.233, 8.568, 6.908], [9.198, 7.677, 11.223], [9.157, 3.171, 9.814], [7.244, 10.468, 6.238], [8.555, 5.945, 5.468], [9.135, 7.288, 6.188], [3.193, 3.135, 12.021], [5.124, 2.272, 8.981], [8.223, 7.359, 7.546], [0.26, 7.228, 6.365], [1.817, 6.752, 6.401], [8.934, 8.699, 5.386], [0.58, 1.057, 10.961], [0.265, 0.515, 23.016], [4.267, 4.174, 19.292], [2.859, 2.266, 21.931], [8.956, 7.517, 19.143], [8.108, 5.766, 21.907], [3.225, 2.243, 19.812], [1.743, 4.014, 21.635], [5.351, 5.843, 18.801], [6.988, 4.016, 21.623], [2.049, 2.19, 17.981], [4.23, 2.27, 23.404], [6.672, 9.26, 23.441], [5.524, 0.514, 23.027], [3.518, 0.517, 17.818], [2.86, 5.767, 21.928], [7.216, 2.525, 17.967], [8.105, 9.265, 21.906], [1.416, 2.263, 23.452], [7.04, 6.304, 15.432], [0.072, 8.837, 19.149], [2.891, 8.964, 19.894], [5.525, 4.015, 23.024], [9.474, 2.265, 23.382], [0.269, 4.013, 23.017], [1.298, 2.334, 16.113], [6.248, 0.748, 17.821], [8.687, 0.501, 17.416], [4.269, 0.522, 21.445], [4.27, 7.516, 21.444], [6.673, 5.766, 23.438], [1.415, 5.766, 23.444], [3.387, 3.788, 17.622], [6.989, 7.515, 21.62], [9.516, 0.519, 21.426], [5.756, 2.711, 19.384], [8.532, 2.244, 19.679], [9.517, 7.519, 21.428], [5.275, -0.462, 15.678], [4.11, 5.839, 15.514], [5.526, 7.513, 23.022], [5.619, 5.884, 16.663], [6.673, 2.267, 23.44], [0.268, 7.516, 23.015], [2.938, 5.93, 19.83], [2.858, 9.269, 21.927], [4.229, 9.269, 23.399], [9.478, 5.741, 14.108], [1.414, 9.266, 23.448], [3.757, 9.374, 16.719], [8.259, 5.727, 19.793], [4.814, 0.796, 19.362], [8.224, 7.925, 17.367], [9.475, 5.767, 23.382], [4.229, 5.767, 23.404], [0.072, 6.202, 18.704], [4.539, 7.7, 19.3], [7.88, 9.224, 15.056], [1.568, 7.531, 19.285], [8.863, 3.661, 17.501], [9.668, 4.214, 19.207], [8.106, 2.266, 21.908], [9.538, 0.281, 19.272], [1.741, 0.518, 21.632], [9.517, 4.014, 21.43], [0.704, 0.814, 18.48], [1.744, 7.519, 21.634], [4.267, 4.02, 21.444], [8.177, 9.29, 19.808], [9.473, 9.271, 23.381], [6.988, 0.515, 21.629], [2.334, 9.66, 15.427], [6.948, 9.56, 16.796], [8.815, 7.373, 15.296], [6.231, 9.308, 11.29], [6.615, 0.393, 12.463], [0.934, 3.596, 18.838], [2.888, 7.702, 17.766], [9.934, 1.688, 11.933], [5.408, 8.05, 17.299], [8.53, 1.598, 14.786], [3.98, 5.562, 12.954], [0.394, 7.807, 15.369], [7.743, 3.922, 14.661], [0.03, -0.276, 14.307], [1.655, 5.3, 16.163], [6.229, 3.899, 16.892], [4.345, 1.169, 13.674], [-0.354, 1.166, 15.931], [5.438, 9.408, 19.521], [8.404, 0.015, 13.459]]}, "run_times": ["melt and quench of 2 cells with the learned potential PET-MAD, 64 runs (162 atoms): 2,210 to 11,181 s each on 4 vCPUs (AMD EPYC, Intel Xeon).", "r²SCAN relaxation, 127 runs (162 atoms): 112 to 1,257 s each on 16 vCPUs (AMD EPYC, Intel Xeon).", "HSE06 single point, 4 runs (162 atoms): 539 to 985 s each on 16 vCPUs (AMD EPYC, Intel Xeon)."]}